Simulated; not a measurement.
{"formula": "SbF5", "space_group": "I4/m", "property": "orbital make-up of the electronic states", "method": {"name": "r²SCAN+rVV10, with Löwdin's projections of the states", "program": "our DFT code", "known_error": "In our tests on 61 crystals, our DFT code and VASP agreed within 0.05 eV on a centre and 1 point on a share nine times in ten, but another choice of orbitals often changes a share by 10 to 60% of itself, and typically moves a centre by 0.1 eV, or by 0.3 for an early metal's d and 0.7 for a metal's p."}, "notes": ["Our DFT code projects the states on free atoms' orbitals, made orthogonal by Löwdin's method, and our own script averages over energy, so counts and shares are approximate.", "A shell's centre is the mean energy of the middle 80% of its filled states, over all its element's atoms, and its marks are the means around their 10% and 90% points. Its count includes its share of the bonds, so a formally empty shell has one too.", "What a shell has below the lowest energy that is counted, as in the 2s bands of N, O and F, is left out, so its count can be short.", "Energies are from the valence-band top, and states are counted down to −12 eV, or −17 for Sb 5s. A shell may have gaps between its marks, so its centre is a mean and needn't be a level. Weight in a distant band can pull a mark far out, and the centre too.", "The shares of the highest filled and the lowest empty state are means over any states that are degenerate with them. Those within 0.3 eV can differ, since a flatter band nearby can outweigh that state.", "The rest of the states lies in shells that aren't named, such as most elements' outer s, or in no orbital, as between the atoms.", "These states are calculated without spin–orbit coupling, which would split Sb 5p.", "The remaining notes are on the crystal's structure and ground state.", "The gap of a halide in r²SCAN+rVV10 is typically 25 to 35% too narrow, by our tests."], "caution": "The crystal's structure or ground state is in some doubt; see the notes after the results.", "structure": {"cell": {"a": 6.253, "c": 4.047}, "sites": [["Sb", "2a", 0, 0, 0], ["F", "2b", 0, 0, 0.5], ["F", "8h", 0.0922, 0.2821, 0]], "relaxed_in": "r²SCAN+rVV10", "starting_structure": "a calculated one from the Alexandria database"}, "values": {"filled_shells": {"Sb 5s": {"electrons_per_atom": 0.6, "centre_eV": -7.06, "lower_mark_eV": -8.1, "upper_mark_eV": -4.4}, "Sb 5p": {"electrons_per_atom": 0.8, "centre_eV": -3.78, "lower_mark_eV": -6.7, "upper_mark_eV": -1.7}, "F 2p": {"electrons_per_atom": 5.6, "centre_eV": -1.67, "lower_mark_eV": -4.4, "upper_mark_eV": -0.3}}, "shares_within_0.3_eV_of_the_valence_band_top_percent": {"F 2p": 100}, "shares_within_0.3_eV_of_the_conduction_band_bottom_percent": {"Sb 5s": 53, "F 2p": 37, "Sb 5p": 2, "the rest": 8}, "shares_of_the_highest_filled_state_percent": {"F 2p": 100}, "shares_of_the_lowest_empty_state_percent": {"Sb 5s": 55, "F 2p": 37, "the rest": 8}}, "ground_state": {"method": "r²SCAN+rVV10", "program": "our DFT code", "energy_above_hull_meV_per_atom": 0, "magnetic_order": "none"}, "notes_on_the_results": {"notes": ["The remaining notes are on the crystal's structure and ground state.", "Only estimates put some other structures of this formula higher, so one may still be lower. They rest on stored DFT results in VASP's r²SCAN+rVV10, shifted by a fit to the scale of our DFT code's r²SCAN+rVV10. Only the shift depends on structures that a learned potential relaxed."]}, "run_times": {"this_property": ["Our DFT code, r²SCAN+rVV10 single point with density of states (6 atoms, 8×8×8 k-mesh, 16×16×16 k-mesh for the density of states): 9 s on 16 vCPUs (AMD EPYC)."]}}